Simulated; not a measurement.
{"step": "Ir(CH2CHCH2)3* + O* → Ir(CH2CHCH2)2* + CH2CH(CH2)O*", "covered_by": "O*, 8 in the cell, or 5.0 a nm²", "face": "Ir(111)", "about": "Part of a network of reactions for the thermal atomic layer deposition of Ir on itself. The slab was cut from the crystal at rev-vdW-DF2's lattice (a = 3.859 Å), and is 11.1 Å thick, with its lowest 67% of atoms held. In rev-vdW-DF2's tests of this slab with Cl, CO and an adatom, a finer k-mesh than the energies' moved an energy of adsorption by up to 0.02 eV (1.0%), a wider cell (where the site was the same) by 0.05 eV (2.3%), and more held layers by 0.06 eV (2.9%), where the percentages are of those energies' mean size.", "method": "Plane-wave PAW DFT in our DFT code. rev-vdW-DF2 made the structures and vibrations, from starts that learned potentials proposed, and r²SCAN+rVV10, optB88-vdW and RPBE are single points on those structures. optB88-vdW is close kin to rev-vdW-DF2, so their agreement shows little. RPBE has no dispersion, so it binds large fragments too weakly, to the slab and to each other. A star marks what is adsorbed. Energies are electronic, with no zero-point energy unless they say so. PET-MAD ran with D3 dispersion. The slab is Ir150, with its lowest 100 atoms held, in a cell of 1.61 nm² by 32.5 Å, with a dipole correction. Its k-mesh is 2×2 shifted for structures and 3×3 shifted for energies, which are extrapolated from a Gaussian smearing of 0.2 eV. Each energy had a search for lower electronic states. rev-vdW-DF2's also tested for a magnet, and the other methods have spin only where it found one. In a bond or a structure the slab's atoms are marked (s) and the layer's (l), and z is from the slab's highest atom under the layer alone. Atoms count as bonded within 1.22 times the sum of their covalent radii plus 0.1 Å, and hollows of different stacking aren't told apart. Wavenumbers are with the slab held still, so by the reduced mass the stretch of a bond to one of its atoms is too low, by up to about half where that atom is much the lighter. The layer is held still too, so the stretch of a heavy atom's bond to one of its light atoms can be several times too low. The layer's copies are spectators, and whatever the equation names is added to them. Every structure has that same count, which stay whole on the slab but are arranged anew, and its energy is taken against the layer alone, as its own search arranged it, which needn't be the lowest way. What is added can squeeze the spectators into the rest of a small cell, which can cost more than on a wide face at this coverage. Only a metal atom that is added, bare or in a complex, may bond to spectators, and not if one of its ligands is their like. Any other bond to one counts as another species, and so as another step. Whether such a layer would form, or last at a process's temperature, isn't tested here. Each reactant and product is at its lowest found, in a cell of its own with the whole layer. But Ir(CH2CHCH2)3* was sought by landing the free molecule, so a lower form may lie behind a barrier. A path may pass through such a form, and the values still count from the given one.", "the_layer_alone_in_rev-vdW-DF2": {"copies_by_their_bonds": {"O to 3 Ir": 8}}, "search": "The learned potential PET-MAD began 64 scans, tried tops in 96 further arrangements of the spectators, and refined the lowest. DFT tried 2 of its lowest paths, and a lower one may exist. Moves between sites, of the spectators too, are taken to be faster than the step.", "known_errors": ["Against 15 barriers of small molecules on Ru, Rh, Ir and NiAl, derived from measurements (three are those of functionals that match molecular beams, one of them RPBE), the mean absolute error was 0.41 eV (46% of the mean size) in rev-vdW-DF2, 0.50 (55%) in r²SCAN+rVV10, 0.35 (39%) in optB88-vdW and 0.16 (18%) in RPBE. On average rev-vdW-DF2 put the 7 from the gas 0.56 eV (77%) too low, the 5 splittings on the surface 0.29 eV (31%) too low and the 3 recombinations 0.28 eV (22%) too high. In rev-vdW-DF2, 29 differences between them of over 0.2 eV (0.87 on average) were 58% off, and 86% had the right sign. So rev-vdW-DF2 missed our pass mark (0.2 eV and 25%, with differences under 50% off and 85% right in sign). RPBE met it. Trends between faces are barely tested. No measured case had a halogen, a precursor or a large ligand, or was on Mo or a silicide.", "In all 26 whole reactions that were checked against tabulated enthalpies (of metal halides, carbonyls and RuO₄), all four methods put the way from the gaseous precursor to the film too far uphill, by a mean 1.6 to 1.9 eV a molecule (47% to 57% of the mean size). Their spread doesn't show this error, and how it's shared among the steps is unknown.", "That check is of clean faces. Among spectators only two values were checked, water's binding among O on Ru and CO's barrier to burning among O on Rh (with 0.44 of a layer, against the measured 0.5), and the mean absolute error was 0.18 eV (20% of the mean size) in rev-vdW-DF2, 0.33 (37%) in r²SCAN+rVV10, 0.18 (21%) in optB88-vdW and 0.27 (30%) in RPBE. These are too few for a pass.", "A lower arrangement may exist. A fragment that is no step's reactant has seldom had such a start.", "Of 161 random states and tops on covered faces, a search twice as long from another seed found one lower by over 0.1 eV for 29 (18%), by 1.12 eV at most, and only a higher one for 25. It found one for 1 of the 2 that had none.", "In 14 random cases with no spin in the narrower cells, VASP's r²SCAN+rVV10 gave the saddles' heights over their two ends within 0.008 eV of this program's on average (1.0% of their mean size), and 0.04 eV at worst."], "outcome": "On the lowest proposed path DFT couldn't converge this step's saddle, so the barrier is only an estimate, which may be too high or too low. The top is no stationary point: DFT relaxed it with its reacting coordinates held where PET-MAD's path was highest, and with springs on any other bond within the adsorbate that was about to part. ", "in_rev-vdW-DF2": {"apart": {"Ir(CH2CHCH2)3*": "C to 1 Ir (×2); H to 1 Ir", "O*": "O to 3 Ir"}, "at_the_top": {"bonds_to_the_slab_Å": {"Ir1–Ir(s)": [2.67, 3.07], "C7–Ir(s)": [2.14], "C18–Ir(s)": [2.06], "C23–Ir(s)": [2.1], "O26–Ir(s)": [1.8]}, "own_bonds_Å": {"Ir1–C2": 2.17, "Ir1–C5": 2.37, "C2–C5": 1.42, "C5–C7": 1.49, "Ir1–C10": 2.17, "Ir1–C13": 2.16, "C10–C13": 1.44, "Ir1–C15": 2.24, "C13–C15": 1.42, "Ir1–H19": 1.78, "C18–H19": 1.28, "C18–C21": 1.41, "C21–C23": 1.47}, "bader_charge_e": -0.32, "bader_charges_e": {"Ir1": 0.37, "C2": -0.09, "C5": -0.06, "C7": -0.1, "C10": -0.09, "C13": -0.06, "C15": -0.09, "C18": -0.19, "C21": 0.01, "C23": -0.11, "O26": -0.67}, "work_function_eV": {"the_layer_alone": 6.11, "with_it": 4.84}, "wavenumbers_cm-1": "265i 32 57 94 97 122 140 155 176 187 210 225 245 267 296 309 318 363 385 398 433 443 461 491 540 552 592 648 676 696 756 785 808 814 892 898 900 925 931 948 971 985 989 1009 1015 1043 1063 1083 1092 1161 1182 1184 1216 1227 1238 1325 1368 1387 1400 1418 1445 1469 1471 1477 2908 2935 2958 2975 2999 3006 3016 3028 3039 3063 3077 3088 3096 3128", "to_the_nearest_spectators_Å": ["H14–O(l) 2.04", "H6–O(l) 2.29", "H20–O(l) 2.59"]}}, "notes": ["Some of the clean face's values are from a cell of another width.", "The clean face's top is no saddle."], "run_times": ["a search for a fragment's layers with the learned potential PET-MAD (179 atoms): 2,130 s on 16 vCPUs (AMD EPYC).", "anneals by molecular dynamics, and relaxations with a learned potential, and not DFT (158 atoms): 141 s on one shared H100.", "relaxations with a learned potential, and not DFT (158 atoms): 1 s on one shared H100.", "rev-vdW-DF2 relaxation of a slab in our DFT code, 4 runs (158 atoms): 162 to 243 s each on 16 vCPUs (AMD EPYC).", "a run of our DFT code that needed more memory, 3 runs (158 to 184 atoms): 204 to 399 s each on 16 vCPUs (AMD EPYC, Intel Xeon).", "rev-vdW-DF2 single point on a slab in our DFT code, with a search for lower electronic states, 3 runs (158 to 184 atoms): 683 to 835 s each on 32 vCPUs (AMD EPYC).", "a search for a fragment's poses with the learned potential PET-MAD (175 atoms): 2,022 s on 16 vCPUs (AMD EPYC).", "a search for a step's saddles with the learned potential PET-MAD, 2 runs (176 to 184 atoms): 13,453 to 14,371 s each on 16 vCPUs (AMD EPYC, Intel Xeon).", "a search for a fragment's poses among spectators with the learned potential PET-MAD (183 atoms): 793 s on 16 vCPUs (Intel Xeon).", "rev-vdW-DF2 search for a saddle and its ends in our DFT code, with the learned potential PET-MAD choosing the steps (184 atoms): 16,959 s on 16 vCPUs (AMD EPYC).", "r²SCAN+rVV10 single point on a slab in our DFT code, with a search for lower electronic states, 2 runs (158 to 184 atoms): 733 to 1,229 s each on 16 vCPUs (AMD EPYC, Intel Xeon).", "optB88-vdW single point on a slab in our DFT code, with a search for lower electronic states, 2 runs (158 to 184 atoms): 217 to 285 s each on 16 vCPUs (AMD EPYC).", "RPBE single point on a slab in our DFT code, with a search for lower electronic states, 2 runs (158 to 184 atoms): 166 to 212 s each on 16 vCPUs (AMD EPYC).", "rev-vdW-DF2 single point on a slab in our DFT code, with a search for lower electronic states (158 atoms): 92 s on 16 vCPUs (AMD EPYC).", "rev-vdW-DF2 force constants of an adsorbate by finite differences in our DFT code, 5 runs (184 atoms): 1,762 to 3,874 s each on 16 vCPUs (AMD EPYC, Intel Xeon)."]}